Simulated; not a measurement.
{"formula": "CaAuSb", "space_group": "P6_3/mmc", "property": "Seebeck coefficient against doping and temperature", "of": {"carriers": "electrons"}, "method": {"name": "Boltzmann equation at a constant relaxation time, on r²SCAN's bands with spin–orbit coupling", "program": "The DFT code and BoltzTraP2 26.3.1", "known_error": "In our tests on six undoped semimetals at 300 K, it had the wrong sign in four, and missed the measured coefficients by 9 to 177 μV/K. In later tests with the DFT code on ScAs and WSi₂, whose bands overlap by over 1 eV, it had the right signs, and missed their small coefficients by up to 7 μV/K. Our only test on a doped crystal whose bands overlap by over 0.1 eV in r²SCAN was Cu₃SbSe₄, which is really a semiconductor, and there it missed measured coefficients by up to 340 μV/K. Our checks add no k-points between the lines that a note describes, so a value can occasionally be off by several times what they show, above all where many bands cross near an edge, as in a supercell. The valence and conduction bands come so close near the Fermi level that the interpolation may not follow them, which our checks wouldn't show. That can put the mean conductivities about 10% off, the first set's mean coefficients about 10% or 10 μV/K, whichever is more, and the other values perhaps further."}, "notes": ["Each mass is that of one parabolic band with as many electrons and the same conductivity or Seebeck coefficient. Those are of the electrons alone, and count the undoped crystal's own among them.", "The values without an axis are for grains of all orientations side by side.", "While one sign of carrier conducts, the coefficient depends on how the relaxation time changes with energy, and not on its length. The second set of values has scattering in proportion to the density of states, which in doped crystals missed measurements by more, nearly always falling short, and sometimes had the wrong sign. Among undoped semimetals it had the measured sign in CoSi, NbP, NbAs, TaAs and ScAs, but on r²SCAN's bands not in Fe₂VAl.", "Doping only moves the Fermi level in the static crystal's bands, which is crude at 10²¹ per cm³. Phonon drag and polarons are left out, and whether the crystal can be so doped or so heated isn't calculated.", "The remaining notes are on the crystal's structure and ground state.", "A real form can lie above another if it is made at high pressure or temperature. DFT can also misrank two forms, as r²SCAN puts rutile above anatase, and hcp Co above bcc."], "caution": "Some of these results are doubtful; see the notes after them.", "structure": {"cell": {"a": 4.651, "c": 8.211}, "sites": [["Ca", "2a", 0, 0, 0], ["Au", "2c", "1/3", "2/3", 0.25], ["Sb", "2d", "1/3", "2/3", 0.75]], "relaxed_in": "r²SCAN", "starting_structure": "a measured one from the Crystallography Open Database"}, "values": {"net_doping_per_cm3": [1e+18, 1e+19, 1e+20, 1e+21], "seebeck_coefficient_microvolt_per_K": {"300 K": [28, 25, -49, -43], "600 K": [4, 1, -41, -83], "900 K": [-14, -17, -43, -109]}, "seebeck_coefficient_with_scattering_by_density_of_states_microvolt_per_K": {"300 K": [19, 17, 40, 12], "600 K": [31, 33, 45, 53], "900 K": [32, 33, 43, 71]}, "seebeck_coefficient_by_axis_microvolt_per_K": {"a": {"300 K": [28, 25, -50, -39], "600 K": [5, 1, -39, -75], "900 K": [-12, -14, -38, -97]}, "c": {"300 K": [19, 15, -27, null], "600 K": [null, null, null, null], "900 K": [null, null, null, null]}}, "conductivity_over_relaxation_time_1e18_per_ohm_m_s": {"300 K": [24, 23, 24, 81], "600 K": [28, 28, 29, 76], "900 K": [34, 34, 35, 71]}, "conductivity_over_relaxation_time_by_axis_1e18_per_ohm_m_s": {"a": {"300 K": [34, 33, 34, 110], "600 K": [41, 40, 41, 100], "900 K": [48, 48, 49, 96]}, "c": {"300 K": [3.2, 3.1, 3.2, null], "600 K": [4.0, 4.0, 4.1, null], "900 K": [5.6, 5.6, 6.0, null]}}, "undoped_seebeck_coefficient_microvolt_per_K": {"300 K": 28, "600 K": 5, "900 K": -14}, "undoped_seebeck_coefficient_with_scattering_by_density_of_states_microvolt_per_K": {"300 K": 19, "600 K": 31, "900 K": 32}, "undoped_seebeck_coefficient_by_axis_microvolt_per_K": {"a": {"300 K": 29, "600 K": 5, "900 K": -11}, "c": {"300 K": 19, "600 K": null, "900 K": null}}, "undoped_conductivity_over_relaxation_time_1e18_per_ohm_m_s": {"300 K": 24, "600 K": 28, "900 K": 34}, "undoped_conductivity_over_relaxation_time_by_axis_1e18_per_ohm_m_s": {"a": {"300 K": 34, "600 K": 41, "900 K": 48}, "c": {"300 K": 3.2, "600 K": 4.0, "900 K": 5.6}}, "undoped_carriers_of_each_sign_per_cm3": {"300 K": 3.3e+19, "600 K": 5.7e+19, "900 K": 9.9e+19}, "fermi_level_above_the_conduction_band_bottom_eV": {"300 K": [0.2, 0.21, 0.28, 0.44], "600 K": [0.18, 0.19, 0.24, 0.42], "900 K": [0.15, 0.16, 0.2, 0.39]}, "conductivity_mass_in_electron_masses": {"300 K": [0.087, 0.09, 0.13, 0.35], "600 K": [0.13, 0.14, 0.17, 0.38], "900 K": [0.21, 0.22, 0.24, 0.41]}, "seebeck_mass_in_electron_masses": {"300 K": [0.23, 0.25, 0.54, 1.4], "600 K": [0.43, 0.45, 0.64, 1.5], "900 K": [0.73, 0.74, 0.87, 1.6]}, "highest_power_factor_over_relaxation_time_1e10_W_per_m_K2_s": {"300 K": 16, "600 K": 53, "900 K": 85}, "doping_at_that_power_factor_per_cm3": {"300 K": 4e+20, "600 K": 1e+21, "900 K": 1e+21}, "seebeck_coefficient_at_that_power_factor_microvolt_per_K": {"300 K": -56, "600 K": -83, "900 K": -109}, "overlap_of_these_bands_eV": 0.25}, "ground_state": {"method": "r²SCAN", "program": "dft", "energy_above_hull_meV_per_atom": 6, "magnetic_order": "none"}, "notes_on_the_results": {"notes": ["The undoped crystal's own electrons and holes change the coefficient by 10 μV/K or more up to 10²⁰ per cm³ at 300 K, up to 10²⁰ at 600 K and up to 10²¹ at 900 K, and the second set's often at heavier doping and lower temperature too. Those values, of which some even have their sign reversed, hang on the overlap, and on giving electrons and holes the same relaxation time. r²SCAN can close a real gap.", "The bands have an overlap of 0.25 eV, against an overlap of 0.38 eV without spin–orbit coupling. A narrow gap or an overlap can change much with the method, and these results with it.", "Within 0.3 eV of their bottom, the conduction bands have minima at A (one valley, shared by 2 bands) and at M (3 valleys, 0.29 eV higher). Valleys with a barrier of under 15 meV between them count as one. Where two bands cross, the interpolation can make the crossing look like a valley.", "The sums count the calculated bands' states within 1.2 eV of the band edges, with BoltzTraP2's limit on the Fermi function's argument (fd._FD_XMAX) set to 60. For the second set, our script finds the mean squared velocity at each energy in bins of 0.005 meV, on up to eight randomly shifted k-meshes.", "BoltzTraP2 interpolated the bands from 585 k-points that symmetry leaves distinct, and misses further points near the edges by about 11 meV. The crystal's lattice planes lie up to 8.2 Å apart, so each k-point near a band edge was put on a line of 20 across the zone, at right angles to those planes. As a check, the sums were repeated with lines of half as many, and with a Fourier series that is smoother from one line to the next, and on a coarser mesh of the interpolated bands, each time with other random shifts. That changes the given tables of Seebeck coefficients and conductivities by 5% or less, with a coefficient's size taken as at least 86 μV/K and at most 500. Any that it changes by over 5%, or doesn't give, is null, as is an axis's coefficient wherever its conductivity is. So is any mass or power factor that rests on one, or itself changes by over 10%, or whose best doping isn't settled.", "If the real crystal has a gap, even HSE06 may leave it too narrow or closed, since the structure was relaxed without one, which can move the bonds that set it.", "The undoped values hang on the overlap, and the coefficient above all on the assumption that electrons and holes have the same relaxation time. At 900 K the two sets disagree even in its sign, so the bands alone don't settle it.", "The highest power factor is sought among the dopings of 10¹⁷ to 10²¹ per cm³ that give the coefficient the carriers' own sign, and leave the Fermi level within 0.5 eV of the overlap. At 600 and 900 K it is still rising at one of those limits. At 300 and 600 K its coefficient is under 100 μV/K in size, so the carriers' own conduction of heat would leave a poor thermoelectric.", "The remaining notes are on the crystal's structure and ground state.", "Its volume ends 7% larger than in the measured structure from which it began, which is beyond the usual error.", "The crystal lies 6 meV per atom above another structure of this formula, one from OQMD in space group P6_3mc."]}, "run_times": {"this_property": ["r²SCAN+SOC single point with band energies, 4 runs (6 atoms, 405 k-points): from 14 s (bands at 30 k-points) to 37 s (bands at 162 k-points) on 16 vCPUs (AMD EPYC), summing to 89 s.", "r²SCAN+SOC single point with band energies (6 atoms, 405 k-points, bands at 229 k-points): 4.6 min on 4 vCPUs (Intel Xeon).", "BoltzTraP2, band interpolation and Boltzmann transport, 4 runs (6 atoms, 6 bands): from 29 s to 63 s (both of those: 585 irreducible k-points) on 4 vCPUs (AMD EPYC), summing to 2.9 min.", "BoltzTraP2, band interpolation and search for valleys (6 atoms, 6 bands, 362 irreducible k-points): 19 s on 4 vCPUs (Intel Xeon).", "Together these used 55 vCPU-minutes."]}}